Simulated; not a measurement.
{"step": "CH3CH* → CH3C* + H*", "face": "ε-TaN(10-11)", "about": "Part of a network of reactions for the thermal atomic layer deposition of TaN on itself. The slab was cut from the crystal at rev-vdW-DF2's lattice (a = 5.210, c = 2.913 Å), and is 9.2 Å thick, with its lowest 58% of atoms held and N outermost. In rev-vdW-DF2 it had the lowest surface energy of 12 endings with the film's own formula, of 4 low-index faces that aren't polar, each in its smallest cell. In rev-vdW-DF2's tests of this slab with Cl, CO and an adatom, a finer k-mesh than the energies' moved an energy of adsorption by up to 0.02 eV (0.7%), a wider cell (where the site was the same) by 0.006 eV (0.3%), and more held layers by 0.03 eV (1.1%), where the percentages are of those energies' mean size. Vibrations are taken on a rigid slab, so by the reduced mass the stretch of a bond to one of its N, other than H's, can be a quarter or more too low. The film is taken to be this form of the crystal, though it may grow in another, or be amorphous.", "method": "Plane-wave PAW DFT in our DFT code. rev-vdW-DF2 made the structures and vibrations, from starts that learned potentials proposed, and r²SCAN+rVV10, optB88-vdW and RPBE are single points on those structures. optB88-vdW is close kin to rev-vdW-DF2, so their agreement shows little, and RPBE has no dispersion, so it binds large fragments too weakly. A star marks what is adsorbed. Each fragment is alone in its cell on a clean face, where a film that grows is crowded and rough. Energies are electronic, with no zero-point energy unless they say so. The slab is Ta48N48, with its lowest 56 atoms held, in a cell of 1.12 nm² by 25 Å, with a dipole correction. Its k-mesh is 2×2 shifted for structures and 3×3 shifted for energies, which are extrapolated from a Gaussian smearing of 0.2 eV. Each energy had a search for lower electronic states. rev-vdW-DF2's also tested for a magnet, and the other methods have spin only where it found one. Wavenumbers are with the slab held still, so by the reduced mass the stretch of a bond to one of its atoms is too low, by up to about half where that atom is much the lighter. Reactants and products are each at their lowest found, and apart, from runs that aren't among those timed here. Atoms count as bonded within 1.22 times the sum of their covalent radii plus 0.1 Å, and hollows of different stacking aren't told apart.", "search": "The learned potential PET-MAD began 18 scans and 40 guesses with the bonds half made, and refined the lowest, which it also tried at 24 other places. Another learned potential climbed from 32 copies of the lowest tops. DFT tried 2 of the lowest paths, and a lower one may exist. Moves between sites and conformers are taken to be faster than the step. One calculator jumped between all these structures, which is the likely cause of any warning on its trajectory's energy.", "known_errors": ["Against 15 barriers of small molecules on Ru, Rh, Ir and NiAl, derived from measurements (three are those of functionals that match molecular beams, one of them RPBE), the mean absolute error was 0.41 eV (46% of the mean size) in rev-vdW-DF2, 0.50 (55%) in r²SCAN+rVV10, 0.35 (39%) in optB88-vdW and 0.16 (18%) in RPBE. On average rev-vdW-DF2 put the 7 from the gas 0.56 eV (77%) too low, the 5 splittings on the surface 0.29 eV (31%) too low and the 3 recombinations 0.28 eV (22%) too high. In rev-vdW-DF2, 29 differences between them of over 0.2 eV (0.87 on average) were 58% off, and 86% had the right sign. So rev-vdW-DF2 missed our pass mark (0.2 eV and 25%, with differences under 50% off and 85% right in sign). RPBE met it. Trends between faces are barely tested. No measured case had a halogen, a precursor or a large ligand, or was on Mo or a silicide.", "A random 162 steps were searched again on PET-MAD alone, about three times as hard and from another seed. In rev-vdW-DF2 its top was over 0.1 eV lower (about 14% of a typical barrier) in 24, and that much higher in 11. Only 10 of the lower ones were converged saddles that lead to the products, and those were at most 0.5 eV lower.", "As a test of the program alone, VASP made r²SCAN+rVV10 single points on the same structures for 1099 steps of smaller fragments without spin. Its barriers differed from our DFT code's by a mean 0.004 eV (0.6% of their mean size), and by at most 0.03."], "outcome": "The top is a saddle that was converged on DFT's forces, with a negative curvature along its mode. DFT relaxations from its two sides gave the structures before and after it. Those could stop at 0.05 eV/Å, so either may be a shelf and no true minimum.", "top_above_the_reactants_eV": {"rev-vdW-DF2": 0.41, "r²SCAN+rVV10": 0.45, "optB88-vdW": 0.39, "RPBE": 0.41, "range": "0.06 eV, 14% of their mean size (0.06 eV without RPBE)"}, "reaction_energy_eV": {"rev-vdW-DF2": -0.69, "r²SCAN+rVV10": -0.73, "optB88-vdW": -0.72, "RPBE": -0.72, "range": "0.04 eV, 6% of their mean size (0.04 eV without RPBE)", "signs": "agree"}, "rates": {"about": "By transition-state theory, at kT/h over the highest in free energy of the top and the two sides, with no tunnelling, diffusion or count of equivalent paths. Where two fragments meet, a constant is per site, and is to be multiplied by both coverages. The adsorbate's atoms vibrate harmonically on a rigid slab, with imaginary modes and those under 50 cm⁻¹ raised to that, which understates the entropy of what is loosely bound.", "°C": [200, 300, 400], "forward": {"rev-vdW-DF2_zero_point_change_to_the_top_eV": -0.12, "rev-vdW-DF2_prefactor_over_the_top_at_300_°C_per_s": "9.9e+12", "log10_rate_constant_per_s": {"rev-vdW-DF2": [9.9, 10.5, 10.9], "r²SCAN+rVV10": [9.4, 10.1, 10.6], "optB88-vdW": [10.0, 10.6, 11.0], "RPBE": [9.9, 10.5, 10.9], "range": [0.6, 0.5, 0.4], "range_without_RPBE": [0.6, 0.5, 0.4]}}, "backward": {"rev-vdW-DF2_zero_point_change_to_the_top_eV": -0.04, "rev-vdW-DF2_prefactor_over_the_top_at_300_°C_per_s": "4.8e+12", "log10_rate_constant_per_s": {"rev-vdW-DF2": [1.3, 3.3, 4.8], "r²SCAN+rVV10": [0.5, 2.7, 4.2], "optB88-vdW": [1.2, 3.2, 4.7], "RPBE": [1.1, 3.1, 4.6], "range": [0.8, 0.6, 0.6], "range_without_RPBE": [0.8, 0.6, 0.6]}}}, "in_rev-vdW-DF2": {"apart": {"CH3CH*": "C to 3 Ta; C to 1 Ta; H to 1 Ta", "CH3C*": "C to 3 Ta", "H*": "H to 2 Ta"}, "along_the_path": {"before": {"eV_against_the_top_on_the_structures_mesh": -0.29, "parting_C1–H2_Å": 1.18, "bonded": "C to 3 Ta; H to 1 Ta"}, "top": {"eV_against_the_top_on_the_structures_mesh": 0.0, "parting_C1–H2_Å": 1.62, "bonded": "C to 3 Ta; H to 1 Ta"}, "after": {"eV_against_the_top_on_the_structures_mesh": -0.34, "parting_C1–H2_Å": 2.52, "bonded": "C to 3 Ta; H to 1 Ta"}}, "at_the_top": {"bonds_to_the_slab_Å": {"C1–Ta(s)": [2.19, 2.28, 2.43], "H2–Ta(s)": [1.82]}, "own_bonds_Å": {"C1–C3": 1.52, "C3–H4": 1.1, "C3–H5": 1.1, "C3–H6": 1.11}, "bader_charge_e": -1.14, "bader_charges_e": {"C1": -0.92, "H2": -0.25, "C3": 0.04, "H4": 0.02, "H5": 0.02, "H6": -0.05}, "work_function_eV": {"clean": 4.28, "with_it": 4.29}, "d_band_centre_of_the_bonded_atoms_when_clean_eV": 0.94, "largest_move_of_a_slab_atom_Å": 0.2, "wavenumbers_cm-1": "767i 140 150 188 365 386 487 631 969 986 1057 1346 1389 1412 1770 2825 2932 2976", "structure_Å": "C1 0.00 0.00 0.56; H2 -0.04 1.46 1.27; C3 0.04 -0.70 1.91; H4 1.02 -0.60 2.41; H5 -0.73 -0.31 2.58; H6 -0.14 -1.79 1.82; Ta(s) 1.58 -0.61 -1.19; Ta(s) -1.75 -0.56 -0.79; Ta(s) 0.28 1.92 -0.46"}}, "run_times": ["a search for a fragment's poses with the learned potential PET-MAD (102 atoms): 178 s on 16 vCPUs (AMD EPYC).", "a search for a step's saddles with the learned potential PET-MAD (102 atoms): 450 s on 16 vCPUs (AMD EPYC).", "rev-vdW-DF2 search for a saddle and its ends in our DFT code, with the learned potential PET-MAD choosing the steps (102 atoms): 1,082 s on 16 vCPUs (Intel Xeon).", "rev-vdW-DF2 relaxation of a slab in our DFT code (96 atoms): 72 s on 16 vCPUs (AMD EPYC).", "rev-vdW-DF2 single point on a slab in our DFT code, with a search for lower electronic states, 3 runs (96 to 102 atoms): 51 to 1,108 s each on 16 vCPUs (Intel Xeon).", "r²SCAN+rVV10 single point on a slab in our DFT code, with a search for lower electronic states, 2 runs (96 to 102 atoms): 283 to 514 s each on 16 vCPUs (Intel Xeon).", "optB88-vdW single point on a slab in our DFT code, with a search for lower electronic states, 2 runs (96 to 102 atoms): 78 to 523 s each on 16 vCPUs (AMD EPYC, Intel Xeon).", "RPBE single point on a slab in our DFT code, with a search for lower electronic states, 2 runs (96 to 102 atoms): 153 to 211 s each on 16 vCPUs (Intel Xeon).", "searches for saddles and their ends with a learned potential, and not DFT (102 atoms): 19 s on one shared H100.", "rev-vdW-DF2 force constants of an adsorbate by finite differences in our DFT code (102 atoms): 1,090 s on 16 vCPUs (AMD EPYC)."]}